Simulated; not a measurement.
{"formula": "RbPtP", "space_group": "P-6m2", "property": "electric field gradients and quadrupole couplings", "method": {"name": "r²SCAN+rVV10", "program": "dft", "known_error": "In our tests on 74 crystals, 83 quadrupole couplings of various elements lay typically 10% from the measured ones, and within 25% four times in five, though small ones can be far off."}, "notes": ["The gradients are for atoms at rest. Vzz is the tensor's principal value of largest size. A coupling is the size of eQVzz/h, for the isotope's tabulated quadrupole moment Q (Stone, IAEA, INDC(NDS)-0833, 2021).", "Spin–orbit coupling is left out, which can move the gradients at and beside Pt. In our tests it moved some heavy elements' by next to nothing, and Bi's in Bi₂Se₃ by over half."], "caution": "Some of these results are doubtful; see the notes after them.", "values": {"sites": {"Rb": {"Vzz_1e21_V_per_m2": -9.74, "asymmetry": 0.0, "Vzz_axis": "along c", "isotope": "87Rb", "quadrupole_coupling_size_MHz": 31.4, "highest_NQR_line_MHz": 15.7}, "Pt": {"Vzz_1e21_V_per_m2": null}, "P": {"Vzz_1e21_V_per_m2": 2.29, "asymmetry": 0.0}}}, "structure": {"cell": {"a": 3.963, "c": 5.531}, "sites": [["Rb", "1a", 0, 0, 0], ["Pt", "1d", "1/3", "2/3", 0.5], ["P", "1f", "2/3", "1/3", 0.5]], "relaxed_in": "r²SCAN+rVV10", "starting_structure": "a calculated one, made by putting other elements into a structure from the Materials Project or the Crystallography Open Database and relaxing it with the learned potential PET-OMat"}, "ground_state": {"method": "r²SCAN+rVV10", "program": "dft", "energy_above_hull_meV_per_atom": 130, "magnetic_order": "none"}, "notes_on_the_results": {"notes": ["In 10²¹ V/m², Vzz comes out as +23.1 (asymmetry 0.00) at Pt. That isn't given as a value, since it's what is left of large parts that cancel, on which our codes have disagreed.", "At P, a coarser mesh of k-points may change the gradient by up to a quarter, or by 0.04 × 10²¹ V/m² where it is small.", "The remaining notes are on the crystal's structure and ground state.", "The crystal lies 130 meV per atom above another structure of this formula, one from Alexandria in space group P2_1/c.", "Spin–orbit coupling takes the ground state's density of states at the Fermi level from 0.78 to 0.53 per eV per atom. So large a change may come from a sharp peak, and is then unreliable."]}, "run_times": {"this_property": ["r²SCAN+rVV10 single point with electric field gradients (3 atoms, 15,680 k-points): 20 s on 16 vCPUs (Intel Xeon).", "r²SCAN+rVV10 single point with electric field gradients (3 atoms, 6,615 k-points): 18 s on 4 vCPUs (Intel Xeon).", "Together these used 6.5 vCPU-minutes."]}}